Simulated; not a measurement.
{"formula": "MnCr2S4", "space_group": "Fd-3m", "property": "relaxed structure and ground state", "method": {"name": "HSEsol", "program": "dft", "in_general": "The crystal is relaxed with density functional theory in a plane-wave PAW code, using HSEsol, a hybrid of PBEsol with a quarter of exact exchange at short range, with spin. DFT starts from a learned potential's guess (PET-MAD or PET-OMat) where that lies near the starting structure, and from the starting structure too where the guess goes far. A few collinear magnetic orders are tried wherever a moment survives, and the relaxation keeps the starting symmetry unless such an order lowers it. All this is at 0 K, for perfectly ordered crystals, without zero-point energy, spin–orbit coupling, a Hubbard U or long-range dispersion forces. Here r²SCAN relaxes each crystal first and searches its magnetic orders. HSEsol then relaxes it again on a coarser k-mesh, and its energy is corrected to the usual mesh by the change that r²SCAN shows between the two. In HSE06, where we tested it, that leaves an error of about 2 meV per atom in an insulator, and up to 20 in a metal. Where both functionals give a crystal no moments and a gap of over 0.15 eV, and r²SCAN shows that the coarser mesh displaces its structure, that is corrected in the same way.", "caveats": ["HSEsol keeps HSE06's screening length, which HSE06's authors chose partly by its agreement with 13 solids' measured band gaps, and this crystal may have been among them."]}, "caution": "Some of these results are doubtful; see the notes after them.", "structure": {"origin_choice": 2, "cell": {"a": 10.053}, "sites": [["Mn", "8a", 0.125, 0.125, 0.125], ["Cr", "16d", 0.5, 0.5, 0.5], ["S", "32e", 0.262, 0.262, 0.262]], "relaxed_in": "HSEsol", "starting_structure": "a measured one from the Crystallography Open Database", "before_relaxation": {"space_group": "Fd-3m", "origin_choice": 2, "cell": {"a": 10.11}, "sites": [["Mn", "8a", 0.125, 0.125, 0.125], ["Cr", "16d", 0.5, 0.5, 0.5], ["S", "32e", 0.2613, 0.2613, 0.2613]]}}, "values": {"volume_Å3_per_atom": 18.14, "density_g_per_cm3": 3.76, "formation_energy_eV_per_atom": -1.159, "band_gap_eV": 1.89, "least_direct_gap_eV": 2.49, "magnetic_order": "ferromagnetic", "net_spin_moment_μB_per_formula_unit": 11.0, "largest_atomic_spin_moment_μB": 4.25}, "measured": ["Measured at an unlisted temperature: a = 10.110 Å (Raccah et al., Journal of Applied Physics, 1966; COD 9012044). The relaxed volume is 1.7% smaller. In the measured cell, the relaxed fractional coordinates put every atom within 0.02 Å of its measured place."], "notes_on_the_results": {"notes": ["Relaxed MnCr₂S₄: space group Fd-3m, 14 atoms in the primitive cell, 18.14 Å³ per atom, 3.76 g/cm³", "Neighbours: Mn has 4 S at 2.39 Å [MnS₄ tetrahedron]. Cr has 6 S at 2.40 Å [CrS₆ octahedron, angles 84 to 96°]. S has 1 Mn at 2.39 Å and 3 Cr at 2.40 Å. The shortest Cr–Cr distance is 3.55 Å.", "Formation energy: −1.159 eV per atom, from antiferromagnetic δ-Mn (space group Im-3m, not its usual form), antiferromagnetic bcc Cr (space group Im-3m) and orthorhombic S₈ (space group Fddd).", "Magnetism: ferromagnetic, with a net moment of 11.00 μB per formula unit (μ₀M = 1.010 T). The moments within atomic spheres, whose radii are about 0.4 of each atom's shortest bond and so grow with it, are Mn 4.25, Cr 2.90, S −0.07 μB. r²SCAN searched the magnetic orders from eight collinear starts, and its best with opposed spins was then relaxed in HSEsol too. In HSEsol that lies 3.4 meV per Mn or Cr atom above parallel spins. r²SCAN favours opposed spins, so an order that wasn't run in HSEsol may lie lower than either. So that difference isn't given as the energy between orders. In r²SCAN itself, the best order with opposed spins lies 5.0 meV per Mn or Cr atom below parallel spins.", "r²SCAN had relaxed the crystal to 18.42 Å³ per atom.", "In our tests HSE06 gave gaps of over 1 eV to several magnetic chalcogenides of V to Ni that may really be metals. So this one's gap may be false too, and its energy and structure are less sure than usual.", "Band gap (HSEsol): 1.89 eV, from the top of the valence bands at Γ in the majority spin to the bottom of the conduction bands at Γ in the other. The least direct gap within one spin is 2.49 eV, at a point near k = (0.78, 0, 0). On this structure r²SCAN's gap is 1.06 eV, and its least direct gap within one spin is 1.60 eV. Here k is in the reciprocal axes of the conventional cell."], "on_the_method": {"caveats": ["In our tests HSE06 gave gaps of over 1 eV to several magnetic chalcogenides of V to Ni that may really be metals. So this one's gap may be false too, and its energy and structure are less sure than usual."]}}, "run_times": {"this_calculation": ["r²SCAN single point, 15 runs (14 atoms, spin-polarised): from 4 s (3×3×3 k-mesh, light settings) to 19 s (6×6×6 k-mesh) on 4 vCPUs (AMD EPYC), summing to 2.0 min.", "r²SCAN relaxation (14 atoms, 4×4×4 k-mesh, spin-polarised, 5 steps): 11 s on 4 vCPUs (AMD EPYC).", "r²SCAN relaxation (14 atoms, 4×4×4 k-mesh, spin-polarised, 4 steps): 12 s on 16 vCPUs (AMD EPYC).", "HSEsol single point, 4 runs (14 atoms, 3×3×3 k-mesh, spin-polarised): 33 to 70 s each on 16 vCPUs, summing to 3.5 min.", "PBEsol+U single point, 2 runs (14 atoms, 2×2×2 k-mesh, spin-polarised): 4 s each on 4 vCPUs (AMD EPYC).", "HSEsol relaxation, 2 runs (14 atoms, 3×3×3 k-mesh, spin-polarised, 4 steps): 2.0 to 4.5 min each on 16 vCPUs.", "r²SCAN single point with band energies (14 atoms, 6×6×6 k-mesh, bands at 20 k-points, spin-polarised): 7 s on 16 vCPUs (AMD EPYC).", "r²SCAN single point with band energies, 2 runs (14 atoms, 6×6×6 k-mesh, spin-polarised): 11 s (bands at 6 k-points) and 12 s (bands at 8 k-points) on 4 vCPUs (AMD EPYC).", "HSEsol single point with band energies (14 atoms, 3×3×3 k-mesh, bands at 3 k-points, spin-polarised): 2.2 min on 16 vCPUs (Intel Xeon).", "Together these used 3.5 vCPU-hours."]}}